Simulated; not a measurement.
{"formula": "Cu2O", "space_group": "I4_1/amd", "property": "orbital make-up of the electronic states", "method": {"name": "r²SCAN, with Löwdin's projections of the states", "program": "our DFT code", "known_error": "In our tests on 61 crystals, our DFT code and VASP agreed within 0.05 eV on a centre and 1 point on a share nine times in ten, but another choice of orbitals often changes a share by 10 to 60% of itself, and typically moves a centre by 0.1 eV, or by 0.3 for an early metal's d and 0.7 for a metal's p."}, "notes": ["Our DFT code projects the states on free atoms' orbitals, made orthogonal by Löwdin's method, and our own script averages over energy, so counts and shares are approximate.", "A shell's centre is the mean energy of the middle 80% of its filled states, over all its element's atoms, and its marks are the means around their 10% and 90% points. Its count includes its share of the bonds, so a formally empty shell has one too.", "What a shell has below the lowest energy that is counted, as in the 2s bands of N, O and F, is left out, so its count can be short.", "Energies are from the valence-band top, and states are counted down to −12 eV. A shell may have gaps between its marks, so its centre is a mean and needn't be a level. Weight in a distant band can pull a mark far out, and the centre too.", "The shares of the highest filled and the lowest empty state are means over any states that are degenerate with them. Those within 0.3 eV can differ, since a flatter band nearby can outweigh that state.", "The remaining notes are on the crystal's structure and ground state.", "r²SCAN binds monovalent Cu in oxides too weakly against divalent Cu and the metal, by about 0.1 eV for each Cu atom in our test against measurement. So it makes Cu₂O unstable against CuO and Cu, though the real one is stable.", "r²SCAN puts Cu's and Ag's filled d levels too high, so such a compound's gap is typically 0.8 to 1.5 eV too narrow, and can close."], "caution": "Some of these results are doubtful; see the notes after them.", "structure": {"origin_choice": 2, "cell": {"a": 3.702, "c": 10.151}, "sites": [["Cu", "8e", 0, 0.25, 0.1538], ["O", "4a", 0, 0.75, 0.125]], "relaxed_in": "r²SCAN", "starting_structure": "a calculated one from the Open Quantum Materials Database"}, "values": {"filled_shells": {"Cu 3d": {"electrons_per_atom": 9.6, "centre_eV": -2.21, "lower_mark_eV": -4.1, "upper_mark_eV": -1.0}, "O 2p": {"electrons_per_atom": 5.2, "centre_eV": -5.41, "lower_mark_eV": -7.5, "upper_mark_eV": -0.9}}, "shares_within_0.3_eV_of_the_valence_band_top_percent": {"Cu 3d": 65, "O 2p": 25, "the rest": 10}, "shares_within_0.3_eV_of_the_conduction_band_bottom_percent": {"Cu 3d": 50, "O 2p": 4, "the rest": 45}, "shares_of_the_highest_filled_state_percent": {"Cu 3d": 63, "O 2p": 27, "the rest": 9}, "shares_of_the_lowest_empty_state_percent": {"Cu 3d": 55, "the rest": 45}}, "ground_state": {"method": "r²SCAN", "program": "our DFT code", "energy_above_hull_meV_per_atom": 126, "magnetic_order": "none"}, "notes_on_the_results": {"notes": ["The rest of the states lies in shells that aren't named, such as most elements' outer s, or in no orbital, as between the atoms. At the conduction-band bottom it is so large that the named shells are a poor description. Most metals' empty p shells aren't projected on, so their neighbours' counts and shares take in part of that weight.", "The remaining notes are on the crystal's structure and ground state.", "The crystal's relaxation began in space group P4_32_12 with 12 atoms in the primitive cell, and ended within 0.03 Å of the higher symmetry of space group I4_1/amd.", "Another structure of this formula, a measured one (COD 9007497) in space group Pn-3m, lies 100 meV per atom below the crystal."]}, "run_times": {"this_property": ["Our DFT code, r²SCAN single point with density of states (6 atoms, 9×9×9 k-mesh, 16×16×16 k-mesh for the density of states): 23 s on 4 vCPUs (AMD EPYC)."]}}